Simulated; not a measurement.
{"formula": "Sr2Ru2O7", "space_group": "Fd-3m", "property": "plasma frequency and Fermi velocity", "method": {"name": "r²SCAN", "program": "The DFT code and BoltzTraP2 26.3.1", "known_error": "In our tests on 28 metals, its plasma frequencies missed the measured ones by 13% in the median and were mostly too high, most of all in the magnets Fe and FeSn, at 1.7 and 2.6 times the measured."}, "notes": ["BoltzTraP2 interpolated the bands from 6346 irreducible k-points. The sums over the Fermi surface are at 300 K, without spin–orbit coupling, averaged over magnetic domains. The plasma frequency is Drude's, unscreened. All electrons are taken to have one mean free path λ, which isn't calculated. Correlations that make electrons heavier are left out.", "These are the figures of the magnetic order that is given, and can change much with that order.", "The remaining notes are on the crystal's structure and ground state.", "Without a U, r²SCAN can turn an insulating oxide or halide with moments into a metal.", "r²SCAN can give a metal moments that are too large, or that the real one lacks, and can choose the wrong order."], "caution": "The crystal's structure or ground state is in some doubt; see the notes after the results.", "values": {"plasma_frequency_eV": 1.31, "rms_fermi_velocity_1e5_m_per_s": 1.94, "resistivity_times_mean_free_path_1e-16_ohm_m2": 63.4, "spin_polarisation_of_current_percent": -7}, "structure": {"origin_choice": 2, "cell": {"a": 10.439}, "sites": [["Sr", "16c", 0, 0, 0], ["Ru", "16d", 0.5, 0.5, 0.5], ["O", "8a", 0.125, 0.125, 0.125], ["O", "48f", 0.4354, 0.125, 0.125]], "relaxed_in": "r²SCAN", "starting_structure": "a calculated one from the Alexandria database"}, "ground_state": {"method": "r²SCAN", "program": "dft", "energy_above_hull_meV_per_atom": 81, "magnetic_order": "ferrimagnetic"}, "notes_on_the_results": {"notes": ["The mean plasma frequency is 0.89 eV for the majority spin and 0.96 eV for the minority spin, which add in squares. In these sums the two spins have 0.04 and 0.18 states per eV and atom, with root-mean-square velocities of 3.06 and 1.57 × 10⁵ m/s. With one relaxation time, the current's spin polarisation is 7%, in favour of the minority spin.", "The remaining notes are on the crystal's structure and ground state.", "In its magnetic order, a distortion strains the crystal by up to 0.3% and shifts atoms by up to 0.03 Å, which is averaged out in the structure that is given.", "The ground state leaves out spin–orbit coupling, which is strong on Ru, and can change or remove the moments, and with them the order and any gap."]}, "run_times": {"this_property": ["r²SCAN single point with band energies, 26 runs (22 atoms, 300 k-points, spin-polarised): from 33 s (bands at 58 k-points) to 2.1 min (bands at 528 k-points) on 16 vCPUs, summing to 39 min.", "BoltzTraP2, band interpolation and Boltzmann transport, 5 runs (22 atoms, 11 bands): from 7 s (125 irreducible k-points) to 40 s (2,197 irreducible k-points) on 4 vCPUs (AMD EPYC), summing to 76 s.", "BoltzTraP2, band interpolation and Boltzmann transport (22 atoms, 11 bands, 6,346 irreducible k-points): 3.1 min on 32 vCPUs (AMD EPYC).", "Together these used 12 vCPU-hours."]}}